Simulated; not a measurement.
{"formula": "HgGa2Se4", "space_group": "I-4", "property": "relaxed structure and ground state", "method": {"name": "rev-vdW-DF2", "program": "VASP 6.6.1", "in_general": "The crystal is relaxed with density functional theory in VASP, a plane-wave PAW code, using rev-vdW-DF2, a nonlocal van der Waals functional, with spin. DFT starts from a learned potential's guess (PET-MAD or PET-OMat) where that lies near the starting structure, and from the starting structure too where the guess goes far. A few collinear magnetic orders are tried wherever a moment survives, and the relaxation keeps the starting symmetry unless such an order lowers it. All this is at 0 K, for perfectly ordered crystals, without zero-point energy, spin–orbit coupling or a Hubbard U. VASP gives the energies, forces and stresses, and our own optimiser moves the atoms and the cell, with the stress corrected for the finite cutoff."}, "structure": {"cell": {"a": 5.781, "c": 10.912}, "sites": [["Hg", "2a", 0, 0, 0], ["Ga", "2b", 0, 0, 0.5], ["Ga", "2c", 0, 0.5, 0.25], ["Se", "8g", 0.219, 0.2447, 0.6417]], "relaxed_in": "rev-vdW-DF2", "starting_structure": "a calculated one from the Materials Project", "before_relaxation": {"space_group": "I-4", "cell": {"a": 5.803, "c": 10.873}, "sites": [["Hg", "2a", 0, 0, 0], ["Ga", "2b", 0, 0, 0.5], ["Ga", "2c", 0, 0.5, 0.25], ["Se", "8g", 0.225, 0.237, 0.6388]]}}, "values": {"volume_Å3_per_atom": 26.05, "density_g_per_cm3": 5.97, "formation_energy_eV_per_atom": -0.472, "band_gap_eV": 0.8, "least_direct_gap_eV": 0.8, "magnetic_order": "none"}, "notes_on_the_results": {"notes": ["Relaxed HgGa₂Se₄: space group I-4, 7 atoms in the primitive cell, 26.05 Å³ per atom, 5.97 g/cm³", "Neighbours: Hg has 4 Se at 2.68 Å [HgSe₄ tetrahedron]. Ga1 has 4 Se at 2.45 Å [GaSe₄ tetrahedron, angles 102 to 114°]. Ga2 has 4 Se at 2.46 Å [GaSe₄ tetrahedron, angles 103 to 122°]. Se has 2 Ga at 2.45 and 2.46 Å and 1 Hg at 2.68 Å. The shortest Hg–Ga distance is 3.97 Å and Ga–Ga 3.97 Å.", "Formation energy: −0.472 eV per atom, from β-Hg (space group I4/mmm; rev-vdW-DF2 puts this form 18 meV per atom lower than α-Hg), α-Ga (space group Cmce) and trigonal Se (space group P3_121).", "Magnetism: no moments survive from a start with parallel spins.", "Band gap (rev-vdW-DF2): 0.80 eV, direct, at Γ."]}, "run_times": {"this_calculation": ["VASP, rev-vdW-DF2 single point, 3 runs (7 atoms): from 33 s (32 k-points, spin-polarised, light settings) to 44 s (128 k-points) on 16 vCPUs, summing to 2.0 min.", "The learned potential PET-OMat, finite-difference Hessian to precondition DFT's relaxation (7 atoms): 6 s on 4 vCPUs (AMD EPYC).", "VASP, rev-vdW-DF2 relaxation (7 atoms, 4×4×4 k-mesh, 3 steps): 78 s on 16 vCPUs (AMD EPYC).", "VASP, rev-vdW-DF2 single point with band energies (7 atoms, 5×5×5 k-mesh, bands at 100 k-points): 55 s on 16 vCPUs (AMD EPYC).", "Together these used 68 vCPU-minutes."]}}